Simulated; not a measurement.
{"formula": "Rb2ZnGeSe4", "space_group": "I-42m", "property": "lattice thermal conductivity", "of": {"temperature_K": 600}, "method": {"name": "the phonons' Boltzmann equation with three-phonon, four-phonon and isotope scattering, and wave-like tunnelling between branches, on forces from r²SCAN+rVV10", "program": "The DFT code, phono3py 4.13 and FourPhonon 1.3, with our own scripts for the force constants", "known_error": "In our test of r²SCAN near 300 K on 7 crystals with such strongly damped phonons, it was typically a factor of 1.4 from the measured value, and mostly too low."}, "notes": ["The crystal is taken as perfectly ordered, and any mixing of its elements on one kind of site, as in a solid solution, would usually lower the conductivity, and greatly if their masses differ widely.", "The conductivity is a mean over directions, for the perfect lattice as it is at 0 K, whether or not that survives to this temperature.", "The force constants were fitted to the forces in 140 randomly displaced supercells, with Born charges found by perturbation theory with r²SCAN.", "The strongest bonds set the cubic forces' share, which says little of a loosely held atom.", "The carriers' medians are weighted by the heat that each mode carries, and that of the free path needn't be the product of the other two. These medians follow whichever modes still carry the heat, so more scattering can raise them.", "The carriers' speed along a direction is only its part that way, and the figures that name no direction are of the mean.", "Branches are counted from the lowest at each wavevector.", "The phonons' mesh has 1,782 wavevectors, and a listed mode's share of the heat is that of all its equivalent wavevectors together. The modes nearest Γ also stand for the longer waves that the mesh misses, so their shares, and those of the lowest frequencies, depend on the mesh. The four-phonon rates are sampled at random, so the lifetime and share of a mode that is scattered mostly that way can be far off.", "Tunnelling between branches is in the conductivity, and is left out of the shares of the heat and of the medians.", "Wavevectors q are in the reciprocal axes of the conventional cell.", "The remaining notes are on the crystal's structure and ground state.", "The gap in r²SCAN+rVV10 is typically 20 to 30% too narrow, by our tests."], "caution": "Some of these results are doubtful; see the notes after them.", "values": {"conductivity_W_per_m_K": 0.95, "conductivity_by_axis_W_per_m_K": {"a": 0.6, "b": 0.6, "c": 1.7}, "isotopically_pure_conductivity_W_per_m_K": 0.96, "conductivity_in_100_nm_grains_W_per_m_K": 0.85, "conductivity_by_axis_within_one_100_nm_grain_W_per_m_K": {"a": 0.52, "b": 0.52, "c": 1.5}, "frequency_below_which_heat_is_carried_in_100_nm_grains_cm-1": {"50%": 45, "90%": 122}, "percent_of_heat_by_the_lowest_three_branches_in_100_nm_grains": 64, "lattice_thermal_diffusivity_mm2_per_s": 0.64, "isochoric_heat_capacity_MJ_per_m3_K": 1.49, "heat_carriers": {"median_free_path_nm": 5.7, "median_speed_km_per_s": 1.7, "median_lifetime_ps": 3.4, "percent_of_heat_capacity_that_carries_half_the_heat": 2.6}, "heat_carriers_along_the_best_direction": {"median_speed_km_per_s": 1.6, "median_lifetime_ps": 2.5, "percent_of_heat_capacity_that_carries_half_the_heat": 2.5}, "heat_carriers_along_the_worst_direction": {"median_speed_km_per_s": 1.2, "median_lifetime_ps": 4.2, "percent_of_heat_capacity_that_carries_half_the_heat": 0.81}, "frequency_below_which_heat_is_carried_cm-1": {"50%": 42, "90%": 122}, "percent_of_heat_by_frequency_cm-1": {"0 to 20": 18, "20 to 40": 26, "40 to 60": 25, "60 to 80": 8, "80 to 100": 7, "100 to 120": 4, "120 to 140": 6, "over 140": 5}, "percent_of_heat_by_branch": {"1": 20, "2": 24, "3": 24, "4": 1, "5": 3, "6": 2, "7 to 24": 26}, "modes_that_carry_the_most_heat": [{"branch": 3, "at": "q = (1/9, 0, 1/11)", "equivalent_wavevectors": 8, "frequency_cm-1": 22, "speed_km_per_s": 3.8, "lifetime_ps": 11, "percent_of_heat": 2.6}, {"branch": 3, "at": "q = (0, 0, 1/11)", "equivalent_wavevectors": 2, "frequency_cm-1": 20, "speed_km_per_s": 4.3, "lifetime_ps": 29, "percent_of_heat": 2.6}, {"branch": 3, "at": "q = (1/9, 0, 0)", "equivalent_wavevectors": 4, "frequency_cm-1": 14, "speed_km_per_s": 3.1, "lifetime_ps": 21, "percent_of_heat": 2.0}, {"branch": 2, "at": "q = (1/9, 0, 1/11)", "equivalent_wavevectors": 8, "frequency_cm-1": 15, "speed_km_per_s": 2.3, "lifetime_ps": 20, "percent_of_heat": 1.8}, {"branch": 3, "at": "q = (1/9, 0, 2/11)", "equivalent_wavevectors": 8, "frequency_cm-1": 40, "speed_km_per_s": 4.0, "lifetime_ps": 8.3, "percent_of_heat": 1.7}, {"branch": 1, "at": "q = (1/9, 0, 0)", "equivalent_wavevectors": 4, "frequency_cm-1": 7, "speed_km_per_s": 1.5, "lifetime_ps": 70, "percent_of_heat": 1.5}, {"branch": 2, "at": "q = (1/9, 1/9, 1/11)", "equivalent_wavevectors": 8, "frequency_cm-1": 17, "speed_km_per_s": 2.1, "lifetime_ps": 20, "percent_of_heat": 1.4}, {"branch": 3, "at": "q = (1/9, 1/9, 1/11)", "equivalent_wavevectors": 8, "frequency_cm-1": 25, "speed_km_per_s": 3.3, "lifetime_ps": 7.6, "percent_of_heat": 1.2}], "heat_capacity_weighted_anharmonic_linewidth_percent_of_frequency": 5.3, "that_linewidth_without_four_phonon_scattering_percent": 3.4, "cubic_forces_at_classical_thermal_displacements_percent_of_harmonic": 29, "four_phonon_percent_of_heat_carrying_phonons_scattering": 18, "tunnelling_percent_of_conductivity": 15}, "structure": {"cell": {"a": 8.183, "c": 6.58}, "sites": [["Rb", "4c", 0, 0.5, 0], ["Zn", "2a", 0, 0, 0], ["Ge", "2b", 0, 0, 0.5], ["Se", "8i", 0.156, 0.156, 0.2638]], "relaxed_in": "r²SCAN+rVV10", "starting_structure": "a calculated one, made by putting other elements into a structure from the Materials Project or the Crystallography Open Database and relaxing it with the learned potential PET-OMat"}, "ground_state": {"method": "r²SCAN+rVV10", "program": "dft", "energy_above_hull_meV_per_atom": 7, "magnetic_order": "none"}, "notes_on_the_results": {"notes": ["The conductivity would be 21% higher without four-phonon scattering, and 1% lower in the relaxation-time approximation.", "Our own correction for the longest sound waves, which phono3py's mesh samples poorly, gives 6% of the conductivity.", "The grains' walls are taken to scatter every phonon. The conductivity in grains includes 0.14 W/(m K) of tunnelling, which was calculated again with the walls' scattering added to the modes' widths. The values by axis within one grain include tunnelling.", "Tunnelling isn't calculated again for the mean values without four-phonon scattering and with one isotope of each element, but is held at 0.14 W/(m K).", "By the fitted force constants, the lowest optical mode at Γ is 59 cm⁻¹, moving the atoms mostly perpendicular to c, with 81% of its kinetic energy on Rb and 14% on Se; and the lowest mode of the waves that double the cell, at q = (1/2, 1/2, 0), is 36 cm⁻¹, moving the atoms mostly along c, with 57% of its kinetic energy on Se, 15% on Rb, 14% on Ge and 14% on Zn. Under 40 cm⁻¹ the fit can be off by tens of cm⁻¹, and can hide a weak instability. A mode can be low because its atoms are heavy, so these shares needn't show which atom is held most loosely.", "At 600 K its phonons are strongly damped. Heat then also shifts their frequencies, which is left out, and can change the value by a third or more.", "A separate calculation of its harmonic spectrum, by frozen waves, found no imaginary mode at its own wavevectors."]}, "run_times": {"this_property": ["Drawing of randomly displaced supercells: 1 s on 4 vCPUs (Intel Xeon).", "r²SCAN+rVV10 single point, 140 runs: from 8 s to 47 s (both of those: 24 atoms, 12 k-points) on 16 vCPUs (Intel Xeon), summing to 39 min.", "r²SCAN+rVV10 single point, 4 runs (24 atoms, 9 k-points): 21 to 27 s each on 4 vCPUs (Intel Xeon), summing to 92 s.", "r²SCAN DFPT permittivity and Born charges with their ground state (8 atoms, 4×4×4 k-mesh, further k-points of its own for the field's response): 31 s on 4 vCPUs (Intel Xeon).", "phono3py and FourPhonon, phonon Boltzmann transport with three-phonon scattering and randomly sampled four-phonon processes, after a fit of force constants to given forces (8 atoms, 1,782 three-phonon q-points): 2.7 min on 16 vCPUs (Intel Xeon).", "Together these used 11 vCPU-hours."]}}